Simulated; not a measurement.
{"formula": "Sc5HfCu6", "space_group": "Cmmm", "property": "Bader charges", "method": {"name": "r²SCAN, with Bader's analysis of the density", "program": "our DFT code", "known_error": "In our tests on over 100 crystals, our DFT code's and VASP's mean charges of an element differed by 0.01 e in the median, and by about 0.3 e at most, in perchlorates, where our DFT code's match a calculation with all the electrons."}, "notes": ["Sites are numbered by element in the order of the structure's list, and are given only where an element's atoms differ by 0.05 e or more.", "A Bader charge is not an oxidation state: in a salt it's usually smaller, and in an alloy it also counts how the atoms share the space.", "Our own script averages the atoms' charges, and gives any maximum of the density on a bond between two like atoms of a non-metal or metalloid to those atoms.", "Electrons between the atoms, as in an electride, count as an atom's unless the density has a maximum there.", "The values leave out spin–orbit coupling."], "structure": {"cell": {"a": 4.571, "b": 13.713, "c": 6.486}, "sites": [["Sc", "2a", 0, 0, 0], ["Sc", "4i", 0, 0.3328, 0], ["Sc", "4j", 0, 0.3314, 0.5], ["Hf", "2d", 0, 0, 0.5], ["Cu", "4l", 0, 0.5, 0.2666], ["Cu", "8n", 0, 0.1629, 0.2544]], "relaxed_in": "r²SCAN", "starting_structure": "a calculated one from the Alexandria database"}, "values": {"mean_charges_e": {"Sc": 1.5, "Hf": 1.34, "Cu": -1.47}, "charges_of_unlike_sites_e": {"Cu1": -1.42, "Cu2": -1.5}, "mean_basin_volumes_Å3": {"Sc": 11.6, "Hf": 15.5, "Cu": 21.6}}, "ground_state": {"method": "r²SCAN", "program": "our DFT code", "energy_above_hull_meV_per_atom": 13, "magnetic_order": "none"}, "run_times": {"this_property": ["Our DFT code, r²SCAN single point with Bader charges (12 atoms, 432 k-points): 69 s on 4 vCPUs (AMD EPYC)."]}}